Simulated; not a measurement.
{"series": "A molecule breaks one of a surface atom's bonds (the etchant: Cl₂; the proton's relay: none; the surface: bare α-quartz SiO₂(0001), closed by siloxane bridges; the site: 1; the atom's end groups at first: none; the kind of bond: one to the solid; the earlier steps' gas: HF)", "what_changes": "the number of earlier steps on that atom", "about": "These values are gathered from the members' own records, and the series may have further members that aren't given here. A pair of members is compared in the methods that have both. The methods disagree on it if two put it in opposite orders, each by more than any stated margin, and it's otherwise too close to tell if one is within that margin. Signs are counted likewise. A percentage is null where the mean size is within the margin. Agreement between methods doesn't show that they're right.", "quantities": [{"quantity": "the adsorption energy, in eV", "methods_and_checks": [{"for": ["0, (*O)₄Si, bond to *O (a back bond)", "3, (*O)SiF₃, bond to *O (a back bond)"], "about": "Plane-wave PAW DFT on slabs in VASP 6.6.1, with no zero-point terms. A learned potential proposed the structures, r²SCAN+rVV10 converged them, and any other method is a single point on those. Where 17 saddles from the same search were set against experiments, mostly for small molecules on silicon and metals, r²SCAN+rVV10's energy from the gas was off by 0.38 eV on average (70% of their mean size), and too low in 16. Against seven measured activation energies of eliminations from silanes, halodisilanes and germanes in the gas, r²SCAN+rVV10 with zero-point terms was off by 0.18 eV on average (8%), and missed our mark on the changes between like reactions (0.28 eV off, or about 100% of their mean size). On those molecules ωB97M-V (7%) and CCSD(T) (5%) met our marks. The highest step of one atom's removal didn't predict the measured activation energies of eight whole etches of Si and SiO₂, and missed our mark. Three of those, all by halogens or their atoms, had a stage for which no path to a stable product was found, and the other five were off by 0.8 eV on average (about 80%). These checks, and any counts of repeated searches, are from calculations in our DFT code, another code. The quickest 26 of 28 steps that were searched afresh in both codes had the same sort of outcome, though in one a search found only a part of the path. Their r²SCAN+rVV10 barriers and other energies differed by a mean 0.018 eV (under 2%), and by at most 0.05 eV but for two reaction energies (0.13 and 0.28 eV), whose searches probably found different products. The other 2 weren't compared. RPBE has no dispersion term, so can put a state that dispersion binds, as it does a large adsorbed molecule, far too high. The methods' agreement is therefore also counted without it. A value “on a cluster” is a hybrid's on the slab, corrected to the named method on a cluster that is cut from it, and so isn't independent of that hybrid's."}, {"for": ["2, (*O)₂SiF₂, bond to *O (a back bond)"], "about": "Plane-wave PAW DFT on slabs in VASP 6.6.1, with no zero-point terms. A learned potential proposed the structures, r²SCAN+rVV10 converged them, and any other method is a single point on those. Where 17 saddles from the same search were set against experiments, mostly for small molecules on silicon and metals, r²SCAN+rVV10's energy from the gas was off by 0.38 eV on average (70% of their mean size), and too low in 16. Against seven measured activation energies of eliminations from silanes, halodisilanes and germanes in the gas, r²SCAN+rVV10 with zero-point terms was off by 0.18 eV on average (8%), and missed our mark on the changes between like reactions (0.28 eV off, or about 100% of their mean size). On those molecules ωB97M-V (7%) and CCSD(T) (5%) met our marks. The highest step of one atom's removal didn't predict the measured activation energies of eight whole etches of Si and SiO₂, and missed our mark. Three of those, all by halogens or their atoms, had a stage for which no path to a stable product was found, and the other five were off by 0.8 eV on average (about 80%). These checks, and any counts of repeated searches, are from calculations in our DFT code, another code. The quickest 26 of 28 steps that were searched afresh in both codes had the same sort of outcome, though in one a search found only a part of the path. Their r²SCAN+rVV10 barriers and other energies differed by a mean 0.018 eV (under 2%), and by at most 0.05 eV but for two reaction energies (0.13 and 0.28 eV), whose searches probably found different products. The other 2 weren't compared. RPBE has no dispersion term, so can put a state that dispersion binds, as it does a large adsorbed molecule, far too high. The methods' agreement is therefore also counted without it."}], "members": [{"member": "0, (*O)₄Si, bond to *O (a back bond)", "note": "Its own record lists a doubt.", "r²SCAN+rVV10": -0.18, "CCSD(T) on a cluster": -0.21, "HSE06-D3(BJ)": -0.22, "rev-vdW-DF2": -0.17, "RPBE": 0.08, "ωB97M-V on a cluster": -0.22}, {"member": "2, (*O)₂SiF₂, bond to *O (a back bond)", "note": "Its own record lists a doubt.", "r²SCAN+rVV10": -0.27, "HSE06-D3(BJ)": -0.28, "rev-vdW-DF2": -0.24, "RPBE": 0.16}, {"member": "3, (*O)SiF₃, bond to *O (a back bond)", "note": "Its own record lists a doubt.", "r²SCAN+rVV10": -0.23, "CCSD(T) on a cluster": -0.23, "HSE06-D3(BJ)": -0.25, "rev-vdW-DF2": -0.21, "RPBE": 0.08, "ωB97M-V on a cluster": -0.24}], "agreement": {"margin": 0.03, "all methods but CCSD(T) on a cluster and RPBE and ωB97M-V on a cluster": {"on_each_member's_sign": {"agree": 3, "disagree": 0}, "on_each_pair's_order": {"agree": 1, "disagree": 0, "too_close_to_tell": 2}}, "all methods": {"on_each_member's_sign": {"agree": 0, "disagree": 3}, "on_each_pair's_order": {"agree": 0, "disagree": 2, "too_close_to_tell": 1}}, "HSE06-D3(BJ) against r²SCAN+rVV10": {"on_each_member's_sign": {"agree": 3, "disagree": 0}, "on_each_pair's_order": {"agree": 1, "disagree": 0, "too_close_to_tell": 2}, "mean_difference": -0.0233, "mean_absolute_difference_as_percent_of_the_mean_size": 10.3, "mean_absolute_difference_in_changes_between_members_as_percent_of_their_mean_size": 33.3}, "rev-vdW-DF2 against r²SCAN+rVV10": {"on_each_member's_sign": {"agree": 3, "disagree": 0}, "on_each_pair's_order": {"agree": 2, "disagree": 0, "too_close_to_tell": 1}, "mean_difference": 0.02, "mean_absolute_difference_as_percent_of_the_mean_size": 8.8, "mean_absolute_difference_in_changes_between_members_as_percent_of_their_mean_size": 22.2}, "RPBE against r²SCAN+rVV10": {"on_each_member's_sign": {"agree": 0, "disagree": 3}, "on_each_pair's_order": {"agree": 0, "disagree": 2, "too_close_to_tell": 1}, "mean_difference": 0.333, "mean_absolute_difference_as_percent_of_the_mean_size": 147.1, "mean_absolute_difference_in_changes_between_members_as_percent_of_their_mean_size": 188.9}, "CCSD(T) on a cluster against r²SCAN+rVV10": {"on_each_member's_sign": {"agree": 2, "disagree": 0}, "on_each_pair's_order": {"agree": 0, "disagree": 0, "too_close_to_tell": 1}, "mean_difference": -0.015, "mean_absolute_difference_as_percent_of_the_mean_size": 7.3, "mean_absolute_difference_in_changes_between_members_as_percent_of_their_mean_size": 60.0}, "ωB97M-V on a cluster against r²SCAN+rVV10": {"on_each_member's_sign": {"agree": 2, "disagree": 0}, "on_each_pair's_order": {"agree": 0, "disagree": 0, "too_close_to_tell": 1}, "mean_difference": -0.025, "mean_absolute_difference_as_percent_of_the_mean_size": 12.2, "mean_absolute_difference_in_changes_between_members_as_percent_of_their_mean_size": 60.0}}}]}